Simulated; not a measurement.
{"material": "P4/nmm ZrS(001) on Fm-3m Pd(100)", "family": "joints between two conductors", "design": {"substrate": "Pd", "film": "ZrS", "fit": 1}, "method": "One abrupt interface between two stoichiometric slabs in vacuum, at 0 K, with the film strained to the substrate. Each crystal was relaxed beforehand in r²SCAN+rVV10 in VASP. The learned potential PET-MAD ranked its faces and endings, and with D3 chose the arrangement, and but for a ferromagnet set the film's thinning and inner displacements and each slab's far face, which DFT holds as they are. r²SCAN+rVV10 in our DFT code (PAW, 480 eV, dipole correction) relaxed up to 6 Å on each side of the interface, and the same atoms of each slab alone, for up to three pairs of endings. The values are those of the pair with the highest work of separation less what its two cuts cost in the potential.", "check_against_measurements": {"summary": "The works were compared with published values for 30 pairs. The 6 pairs of solid elements, whose values rest on estimated surface energies, were 0.27 J/m² off (root mean square), but the 24 of a metal on a carbide, nitride or boride, mostly measured as liquid drops and then raised by 28% (the median by which the solid metals' calculated surface energies exceed their liquids' measured surface tensions), were 1.3 J/m² too high on average, and their differences hardly beat predicting none (1.15 against 1.26 J/m²). The work functions of 41 faces, nearly all of elements, were 0.31 eV off, and 0.11 eV too low on average. Works between other compounds, and the distance, are unchecked. About a fifth of the library was added after this comparison: most of its magnets, ordered alloys and semimetals, every crystal of over 24 atoms, and those with Pr, Nd or a noble gas.", "properties": {"work of separation": {"bar": "missed, with an error in a change of 1.18 J/m², against a bar of 0.45 and 1.44 for predicting no change", "least_change_taken_as_resolved": "1.45 J/m²"}, "contact potential": {"bar": "missed, with an error in a change of 0.41 eV, against a bar of 0.30 and 0.82 for predicting no change", "least_change_taken_as_resolved": "0.45 eV"}}}, "warnings": ["Nothing tests whether the two crystals would react, or whether this interface could be grown. Other faces, endings or oxygen contents can give very different values."], "substrate": {"formula": "Pd", "space_group": "Fm-3m", "lattice_lengths_A": [3.897, 3.897, 3.897], "face": "(100)", "cells_in_the_ending": 1, "outer_planes_before_relaxing": "Pd, Pd at 1.9 Å", "bare_work_function_eV": 5.19}, "film": {"formula": "ZrS", "space_group": "P4/nmm", "lattice_lengths_A": [3.592, 3.592, 5.526], "face": "(001)", "cells_in_the_ending": 1, "outer_planes_before_relaxing": "S, Zr at 0.6 Å, Zr at 2.7 Å", "bare_work_function_eV": 3.45}, "fit": "5 cells of ZrS(001) on 8 of Pd(100), with [2-10] along [001], in 60.8 Å² and 108 atoms; the film is strained by −3.0% and −3.0% in the plane and +4.1% along its normal", "values": {"work_of_separation_J_per_m2": 2.25, "shortest_distance_across_A": 2.25, "contact_potential_eV": -1.74}, "standard_errors": {}, "definitions": {"work_of_separation_J_per_m2": "The energy to part the interface into two relaxed slabs, with the film still strained.", "shortest_distance_across_A": "The shortest distance between an atom of the substrate and one of the film.", "contact_potential_eV": "The film's work function less the substrate's, on the bare faces that join."}, "search": ["the learned potential PET-MAD, with D3's dispersion, relaxed 32 placings, and has a work of separation of 2.36 J/m² for this one", "ZrS ends, before relaxing and in one cell of its face, in S, Zr at 0.6 Å, Zr at 2.7 Å"], "other_endings": [], "bonding": "shortest distance across 2.25 Å (S–Pd, the film's atom first); contacts within 1.17 times their covalent radii and 0.7 Å of both atoms' shortest: S–Pd 14.8 per nm² at 2.25–2.57 Å, Zr–Pd 14.8 per nm² at 2.68–3.11 Å", "structure": {"cell_A": [[5.512, 5.512, 0.0], [-5.512, 5.512, 0.0], [0.0, 0.0, 40.32]], "symbols": "Pd Pd Pd Pd Pd Pd Pd Pd Pd Pd Pd Pd Pd Pd Pd Pd Pd Pd Pd Pd Pd Pd Pd Pd Pd Pd Pd Pd Pd Pd Pd Pd Pd Pd Pd Pd Pd Pd Pd Pd Pd Pd Pd Pd Pd Pd Pd Pd S Zr Zr S S Zr Zr S S Zr Zr S S Zr Zr S S Zr Zr S S Zr Zr S S Zr Zr S S Zr Zr S S Zr Zr S S Zr Zr S S Zr Zr S S Zr Zr S S Zr Zr S S Zr Zr S S Zr Zr S", "substrate_atoms": 48, "positions_from_the_learned_potential_A": [[-1.38, 4.13, 6.7], [-2.75, 2.76, 8.62], [-1.38, 4.13, 10.55], [-2.75, 2.76, 12.49], [-1.36, 4.15, 14.42], [-2.75, 2.76, 16.34], [-1.38, 6.89, 6.7], [-2.75, 5.51, 8.62], [-1.38, 6.89, 10.55], [-2.76, 5.51, 12.48], [-1.38, 6.88, 14.42], [-2.74, 5.5, 16.39], [-4.13, 6.89, 6.7], [-5.51, 5.51, 8.62], [-4.13, 6.89, 10.55], [5.51, 5.51, 12.48], [1.37, 1.38, 14.42], [-5.51, 5.51, 16.5], [1.38, 4.13, 6.7], [0.0, 2.76, 8.62], [1.38, 4.13, 10.55], [0.01, 2.76, 12.48], [1.38, 4.15, 14.42], [-0.01, 2.74, 16.4], [1.38, 6.89, 6.7], [0.0, 5.51, 8.62], [1.38, 6.89, 10.55], [0.0, 5.51, 12.48], [1.36, 6.87, 14.42], [0.01, 5.51, 16.49], [-4.13, 4.13, 6.7], [0.0, 8.27, 8.62], [-4.13, 4.13, 10.55], [0.0, 8.26, 12.48], [-4.15, 4.15, 14.42], [0.01, 8.28, 16.4], [-1.38, 9.65, 6.7], [-2.75, 8.27, 8.62], [-1.38, 9.65, 10.55], [-2.75, 8.27, 12.48], [-1.36, 9.64, 14.43], [2.75, 2.76, 16.36], [-1.38, 1.38, 6.7], [2.76, 5.51, 8.62], [-1.38, 1.38, 10.55], [2.76, 5.51, 12.48], [-1.36, 1.36, 14.42], [2.75, 5.52, 16.4], [-0.51, 9.37, 33.62], [-3.82, 4.96, 32.83], [-0.51, 9.37, 30.92], [-3.82, 4.96, 30.11], [-0.51, 9.38, 27.72], [-3.82, 4.97, 26.98], [-0.51, 9.38, 24.97], [-3.82, 4.97, 24.23], [-0.5, 9.39, 21.88], [-3.81, 4.97, 21.11], [-0.51, 9.39, 19.09], [-3.82, 4.97, 18.38], [-2.72, 2.76, 33.62], [-0.51, 3.86, 32.83], [-2.72, 2.76, 30.92], [-0.51, 3.86, 30.11], [-2.71, 2.76, 27.72], [-0.51, 3.87, 26.98], [-2.71, 2.77, 24.97], [-0.51, 3.87, 24.23], [-2.72, 2.76, 21.91], [-0.51, 3.86, 21.11], [-2.72, 2.76, 19.02], [-0.51, 3.88, 18.37], [-1.62, 6.07, 33.62], [0.59, 7.17, 32.83], [-1.61, 6.07, 30.92], [0.59, 7.17, 30.11], [-1.61, 6.07, 27.72], [0.59, 7.17, 26.98], [-1.61, 6.07, 24.97], [0.59, 7.17, 24.23], [-1.6, 6.06, 21.88], [0.59, 7.18, 21.11], [-1.61, 6.07, 19.11], [0.58, 7.16, 18.37], [1.69, 4.96, 33.62], [3.9, 6.07, 32.83], [1.69, 4.96, 30.92], [3.9, 6.07, 30.11], [1.69, 4.97, 27.72], [3.9, 6.07, 26.98], [1.69, 4.97, 24.97], [3.9, 6.07, 24.23], [1.68, 4.98, 21.88], [3.89, 6.07, 21.1], [1.68, 4.97, 19.1], [3.9, 6.06, 18.36], [0.59, 1.66, 33.62], [-2.72, 8.27, 32.83], [0.59, 1.66, 30.92], [-2.72, 8.27, 30.11], [0.59, 1.66, 27.72], [-2.72, 8.27, 26.98], [0.59, 1.66, 24.97], [-2.71, 8.28, 24.23], [0.57, 1.65, 21.87], [-2.72, 8.27, 21.21], [0.58, 1.66, 19.08], [-2.71, 8.28, 18.58]], "relaxed_positions_A": [[-1.38, 4.13, 6.7], [-2.75, 2.76, 8.62], [-1.38, 4.13, 10.55], [-2.75, 2.76, 12.51], [-1.35, 4.16, 14.44], [-2.75, 2.76, 16.32], [-1.38, 6.89, 6.7], [-2.75, 5.51, 8.62], [-1.38, 6.89, 10.55], [-2.76, 5.51, 12.49], [-1.38, 6.87, 14.44], [-2.74, 5.51, 16.41], [-4.13, 6.89, 6.7], [-5.51, 5.51, 8.62], [-4.13, 6.89, 10.55], [5.51, 5.51, 12.48], [1.36, 1.38, 14.44], [-5.5, 5.51, 16.56], [1.38, 4.13, 6.7], [0.0, 2.76, 8.62], [1.38, 4.13, 10.55], [0.0, 2.76, 12.49], [1.39, 4.16, 14.44], [-0.0, 2.74, 16.41], [1.38, 6.89, 6.7], [0.0, 5.51, 8.62], [1.38, 6.89, 10.55], [0.0, 5.51, 12.48], [1.36, 6.87, 14.43], [0.01, 5.51, 16.56], [-4.13, 4.13, 6.7], [0.0, 8.27, 8.62], [-4.13, 4.13, 10.55], [0.0, 8.26, 12.49], [-4.15, 4.16, 14.44], [0.0, 8.28, 16.42], [-1.38, 9.65, 6.7], [-2.75, 8.27, 8.62], [-1.38, 9.65, 10.55], [-2.75, 8.27, 12.49], [-1.35, 9.64, 14.44], [2.75, 2.76, 16.34], [-1.38, 1.38, 6.7], [2.76, 5.51, 8.62], [-1.38, 1.38, 10.55], [2.77, 5.51, 12.49], [-1.35, 1.36, 14.43], [2.75, 5.52, 16.41], [-0.52, 9.37, 33.53], [-3.83, 4.96, 32.74], [-0.52, 9.37, 30.83], [-3.82, 4.96, 30.02], [-0.52, 9.37, 27.63], [-3.82, 4.97, 26.89], [-0.52, 9.38, 24.88], [-3.82, 4.97, 24.14], [-0.51, 9.39, 21.9], [-3.81, 4.95, 21.24], [-0.51, 9.38, 19.13], [-3.82, 4.98, 18.42], [-2.72, 2.76, 33.53], [-0.52, 3.86, 32.74], [-2.72, 2.76, 30.83], [-0.52, 3.86, 30.02], [-2.72, 2.76, 27.63], [-0.52, 3.86, 26.89], [-2.72, 2.76, 24.88], [-0.52, 3.86, 24.14], [-2.72, 2.76, 22.02], [-0.54, 3.85, 21.24], [-2.72, 2.76, 19.0], [-0.5, 3.86, 18.41], [-1.62, 6.06, 33.53], [0.58, 7.17, 32.74], [-1.62, 6.06, 30.83], [0.59, 7.17, 30.02], [-1.62, 6.07, 27.63], [0.59, 7.17, 26.89], [-1.62, 6.07, 24.88], [0.59, 7.17, 24.14], [-1.6, 6.07, 21.9], [0.6, 7.19, 21.24], [-1.62, 6.06, 19.13], [0.57, 7.18, 18.41], [1.69, 4.96, 33.53], [3.89, 6.06, 32.74], [1.69, 4.96, 30.83], [3.89, 6.06, 30.02], [1.69, 4.96, 27.63], [3.89, 6.07, 26.89], [1.69, 4.97, 24.88], [3.89, 6.07, 24.14], [1.67, 4.97, 21.9], [3.87, 6.09, 21.24], [1.68, 4.98, 19.12], [3.89, 6.05, 18.41], [0.58, 1.66, 33.53], [-2.72, 8.27, 32.74], [0.59, 1.66, 30.83], [-2.72, 8.27, 30.02], [0.59, 1.66, 27.63], [-2.72, 8.27, 26.89], [0.59, 1.66, 24.88], [-2.72, 8.27, 24.14], [0.58, 1.64, 21.9], [-2.72, 8.27, 21.32], [0.57, 1.66, 19.12], [-2.72, 8.28, 18.59]], "largest_force_eV_per_A": 0.044}, "run_times": ["structure search with the learned potential PET-MAD and D3 (108 atoms): 114 s on 16 vCPUs (AMD EPYC).", "r²SCAN+rVV10 relaxation of a slab in our DFT code, 3 runs (48 to 108 atoms): 29 to 319 s each on 16 vCPUs (AMD EPYC).", "r²SCAN+rVV10 single point of a slab in our DFT code, 3 runs (48 to 108 atoms): 17 to 201 s each on 16 vCPUs (AMD EPYC, Intel Xeon)."]}